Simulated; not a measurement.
{"formula": "BiCu3S3", "space_group": "P2_12_12_1", "property": "self-trapping of a carrier as a small polaron", "of": {"carrier": "hole"}, "method": {"name": "r²SCAN supercell at one k-point, searched from several distortions in PBEsol, with the carrier's self-interaction avoided by taking its energy from an orbital of the distorted, neutral cell and its forces from a run with a twentieth of it", "program": "VASP 6.6.1, with our DFT code for the permittivities", "known_error": "In 34 cases in oxides and halides, of which only three were free holes, it agreed with measurement on whether a carrier traps itself."}, "notes": ["Only a few of the crystal's bonds and sites were distorted, so a trap elsewhere isn't ruled out.", "The values leave out spin–orbit coupling.", "The remaining notes are on the crystal's structure and ground state.", "r²SCAN puts Cu's and Ag's filled d levels too high, so such a compound's gap is typically 0.6 to 1.1 eV too narrow, and can close.", "With spin–orbit coupling a gap in r²SCAN is usually too narrow, so it needn't be nearer the real one than the gap without."], "caution": "The crystal's structure or ground state is in some doubt; see the notes after the results.", "values": {"trapping_energy_eV": 0.0}, "structure": {"cell": {"a": 6.659, "b": 7.73, "c": 10.46}, "sites": [["Bi", "4a", 0.1232, 0.1961, 0.263], ["Cu", "4a", 0.0256, 0.5599, 0.5417], ["Cu", "4a", 0.0645, 0.1734, 0.5962], ["Cu", "4a", 0.1282, 0.3637, 0.9145], ["S", "4a", 0.0932, 0.8088, 0.4271], ["S", "4a", 0.1019, 0.8271, 0.0585], ["S", "4a", 0.118, 0.5514, 0.7491]], "relaxed_in": "r²SCAN", "starting_structure": "a measured one from the Crystallography Open Database"}, "ground_state": {"method": "r²SCAN", "program": "our DFT code", "energy_above_hull_meV_per_atom": 12, "magnetic_order": "none"}, "notes_on_the_results": {"notes": ["The supercell has 56 atoms, and its images lie 10.2 Å apart. In that cell, at one mean-value k-point, away from Γ, VASP relaxed eight starting distortions with PBEsol, in which none bound the hole, and then the likeliest of them with r²SCAN. In r²SCAN, at that k-point, the undistorted cell's highest filled orbital is 71% on Cu and 26% on S, counting only what lies within spheres about the atoms.", "No self-trapped hole was found. From the likeliest starting structure it spread too far to count as localised in both functionals, even when the forces that it exerts on the atoms were artificially increased. So the trapping energy is given as 0. A large polaron, wider than the cell, isn't ruled out.", "A starting distortion around a single atom was calculated for Cu, S and Bi. A lower state may have been missed, since the starting structures covered two of the three sites of Cu and two of the three sites of S.", "The remaining notes are on the crystal's structure and ground state.", "The ground state's band edges weren't searched for again with spin–orbit coupling, so its gap with that may be too wide."]}, "run_times": {"this_property": ["Our DFT code, r²SCAN single point (28 atoms, 24 k-points): 42 s on 4 vCPUs (AMD EPYC).", "Our DFT code, r²SCAN DFPT Γ-point phonons, permittivity and Born charges with their ground state (28 atoms, 54 k-points, further k-points of its own for the field's response): 6.0 min on 16 vCPUs (AMD EPYC)."]}}